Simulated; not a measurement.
{"formula": "PaRh3H", "space_group": "Pm-3m", "property": "electric field gradients and quadrupole couplings", "method": {"name": "r²SCAN", "program": "dft", "known_error": "In our tests on 74 crystals, 83 quadrupole couplings of various elements lay typically 10% from the measured ones, and within 25% four times in five, though small ones can be far off."}, "notes": ["The gradients are for atoms at rest. Vzz is the tensor's principal value of largest size.", "Spin–orbit coupling is left out, which can move the gradients at and beside Pa. In our tests it moved some heavy elements' by next to nothing, and Bi's in Bi₂Se₃ by over half.", "Our tests had no ²H.", "The remaining notes are on the crystal's structure and ground state.", "Few compounds of Pa have been made, so a missing competing phase is likelier than usual.", "DFT can miss strong correlation in the 5f bands of protactinium, so the real states at the Fermi level may be quite different."], "values": {"sites": {"Pa": {"Vzz_1e21_V_per_m2": 0.0}, "Rh": {"Vzz_1e21_V_per_m2": -4.44, "asymmetry": 0.0, "Vzz_axis": "along ⟨100⟩ (towards a neighbouring H)"}, "H": {"Vzz_1e21_V_per_m2": 0.0}}}, "structure": {"cell": {"a": 4.071}, "sites": [["Pa", "1a", 0, 0, 0], ["Rh", "3c", 0, 0.5, 0.5], ["H", "1b", 0.5, 0.5, 0.5]], "relaxed_in": "r²SCAN", "starting_structure": "a calculated one from the Open Quantum Materials Database"}, "ground_state": {"method": "r²SCAN", "program": "dft", "energy_above_hull_meV_per_atom": 0, "magnetic_order": "none"}, "notes_on_the_results": {"notes": ["Among the atoms of Rh, Vzz lies along 3 different directions.", "By Löwdin's projections, Rh's d orbitals hold 8.27 electrons, and dxy + dx²−y² − (dxz + dyz)/2 − dz² is +0.05, with z along the axis of Vzz. These counts move charge from anions to cations, so they compare only between sites with like neighbours, and to about 0.03 electron. A positive imbalance makes Vzz more positive, but uneven p orbitals, which aren't counted, often outweigh it."]}, "run_times": {"this_property": ["r²SCAN single point with electric field gradients, 2 runs (5 atoms): 21 s (2,916 k-points) and 33 s (5,488 k-points) on 4 vCPUs (Intel Xeon).", "r²SCAN single point (5 atoms, 1,372 k-points, spin-polarised): 34 s on 4 vCPUs (Intel Xeon).", "Together these used 5.9 vCPU-minutes."]}}